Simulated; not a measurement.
{"formula": "Ti9O17", "space_group": "P-1", "property": "a calculation that gave no result", "of": {"calculation": "a slab", "settings": {"faces": 3, "most_electrons": 3000, "hybrid_electrons": 1200, "states": true, "thickness": 12, "hybrid": true}, "face": "(-1 1 1)", "cut": "2 of 2"}, "method": {"name": "a slab, for the crystal as relaxed in r²SCAN+U (U = 1.4 eV on Ti)", "program": "dft"}, "notes": ["The remaining notes are on the crystal's structure and ground state.", "r²SCAN+U can choose the wrong magnetic order, or give one to a crystal that really has none.", "A U can give moments to a compound with one d electron that really has none, as it does the metal SrVO₃, and VO₂, whose ions really pair."], "structure": {"cell": {"a": 5.552, "b": 7.138, "c": 14.78, "alpha": 96.51, "beta": 90.69, "gamma": 108.36}, "sites": [["Ti", "1a", 0, 0, 0], ["Ti", "1c", 0, 0.5, 0], ["Ti", "2i", 0.1576, 0.399, 0.7749], ["Ti", "2i", 0.1652, 0.9017, 0.7738], ["Ti", "2i", 0.252, 0.4093, 0.3385], ["Ti", "2i", 0.2609, 0.9103, 0.3436], ["Ti", "2i", 0.2964, 0.3107, 0.5418], ["Ti", "2i", 0.3032, 0.8104, 0.5451], ["Ti", "2i", 0.4192, 0.8027, 0.1174], ["Ti", "2i", 0.4274, 0.3, 0.1101], ["O", "2i", 0.0384, 0.8224, 0.4543], ["O", "2i", 0.0416, 0.1144, 0.7281], ["O", "2i", 0.0503, 0.6304, 0.1252], ["O", "2i", 0.0944, 0.7578, 0.6432], ["O", "2i", 0.1294, 0.2881, 0.0368], ["O", "2i", 0.1412, 0.6156, 0.3065], ["O", "2i", 0.1985, 0.2629, 0.2241], ["O", "2i", 0.2111, 0.0278, 0.8933], ["O", "2i", 0.2851, 0.686, 0.8049], ["O", "2i", 0.2948, 0.0157, 0.0788], ["O", "2i", 0.2924, 0.5317, 0.4772], ["O", "2i", 0.3481, 0.1882, 0.4051], ["O", "2i", 0.351, 0.6625, 0.987], ["O", "2i", 0.384, 0.449, 0.658], ["O", "2i", 0.4663, 0.1131, 0.5694], ["O", "2i", 0.4576, 0.413, 0.8439], ["O", "2i", 0.4885, 0.9487, 0.2495]], "relaxed_in": "r²SCAN+U (U = 1.4 eV on Ti)", "starting_structure": "a measured one from the Crystallography Open Database"}, "ground_state": {"method": "r²SCAN+U", "program": "dft", "energy_above_hull_meV_per_atom": 5, "magnetic_order": "antiferromagnetic"}, "notes_on_the_results": {"notes": ["The slab of (-1 1 1) gave no values. A run needed more time or memory than it was given."]}, "run_times": {"this_calculation": ["The learned potential PET-OMat, first guess at the structure, which DFT may not use (52 atoms): 18 s on 4 vCPUs (AMD EPYC).", "The learned potential PET-OMat, screening and relaxations of candidate slabs, 5 runs: from 7 s (at most 96 atoms) to 12 min (at most 200 atoms, 11 faces) on 16 vCPUs, summing to 18 min.", "r²SCAN+U single point, with its SCF unconverged, 3 runs (spin-polarised, cell with vacuum): from 2.5 h (156 atoms, 12 k-points) to 6.0 h (260 atoms, 8 k-points) on 32 vCPUs, summing to 12 h.", "r²SCAN+U single point, out of memory, 3 runs (spin-polarised, cell with vacuum): from 21 s to 97 s (both of those: 260 atoms, 8 k-points) on 32 vCPUs, summing to 2.6 min.", "r²SCAN+U single point, unfinished (260 atoms, 8 k-points, spin-polarised, cell with vacuum): 51 min on 32 vCPUs (AMD EPYC).", "r²SCAN+U single point, 10 runs (spin-polarised): from 39 s (52 atoms, 9 k-points, cell with vacuum) to 9.7 min (104 atoms, 24 k-points, cell with vacuum) on 16 vCPUs (AMD EPYC), summing to 43 min.", "r²SCAN+U single point, 2 runs (156 atoms, spin-polarised, cell with vacuum): 18 min (12 k-points) and 2.6 h (30 k-points) on 32 vCPUs.", "r²SCAN+U relaxation in a fixed cell, 5 runs (spin-polarised): from 6.2 min (52 atoms, 16 k-points, cell with vacuum, 8 steps) to 9.3 min (52 atoms, 16 k-points, cell with vacuum, 14 steps) on 16 vCPUs (AMD EPYC), summing to 39 min.", "r²SCAN+U single point with band energies, 3 runs (spin-polarised): from 35 s (52 atoms, 18 k-points, bands at 1 k-point) to 7.8 min (104 atoms, 24 k-points, bands at 29 k-points, cell with vacuum) on 16 vCPUs (AMD EPYC), summing to 9.4 min.", "HSE06 single point with band energies (52 atoms, 18 k-points, bands at 5 k-points, spin-polarised): 3.6 min on 32 vCPUs (AMD EPYC).", "HSE06 single point (52 atoms, 9 k-points, spin-polarised, cell with vacuum): 42 min on 16 vCPUs (AMD EPYC).", "Together these used 560 vCPU-hours."]}}